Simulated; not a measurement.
{"formula": "Si", "space_group": "Cmcm", "property": "point defect", "of": {"defect": "B on Si's site", "site": ["Si", "8f", 0, 0.0287, 0.0906]}, "method": {"name": "HSE06 supercell at one k-point, with the atoms held where r²SCAN left them after a search in PBEsol, and corrected for its size", "program": "VASP 6.6.1, with our DFT code for the band gap and the permittivities, and pydefect 0.10.1 for the correction", "known_error": "Only two deep acceptors' levels were checked, which were 0.06 and 0.13 eV deeper than measured."}, "notes": ["Only the nearest neighbours are listed, so longer bonds may be left out.", "A shallow level's depth isn't the hybrid's own, since the model takes its mass and permittivity from the study in r²SCAN."], "caution": "The crystal's structure or ground state is in some doubt; see the notes after the results.", "structure": {"cell": {"a": 3.83, "b": 10.719, "c": 12.685}, "sites": [["Si", "8f", 0, 0.0287, 0.0906], ["Si", "8f", 0, 0.2427, 0.0549], ["Si", "8f", 0, 0.4287, 0.1573]], "relaxed_in": "r²SCAN", "starting_structure": "a calculated one from the Materials Project"}, "values": {"host_band_gap_eV": 1.03, "stable_charges": [0, -1], "transition_levels": [{"charges": "0/-1", "above_valence_band_eV": 0.03, "below_conduction_band_eV": 1.0, "kind": "shallow acceptor"}]}, "measured": ["Measured on Si (Fd-3m): defect level above the valence band 0.045 eV (for B, shallow acceptor).", "Measured on Si (Fd-3m): defect level above the valence band 0.045 eV (for B, acceptor, -/0).", "Measured on Si (diamond, Fd-3m): defect level above the valence band 0.045 eV (for B, acceptor).", "Measured on Si (cubic, Fd-3m): defect level above the valence band 44 meV (for B, 298 K, acceptor)."], "ground_state": {"method": "r²SCAN", "program": "our DFT code", "energy_above_hull_meV_per_atom": 110, "magnetic_order": "none"}, "notes_on_the_results": {"notes": ["Charges from +1 to −1 were calculated, in a supercell of 60 atoms whose images lie 10.7 Å apart. There, at one mean-value k-point, away from Γ, VASP relaxed eight defect structures with PBEsol, and then, with r²SCAN, the best at each charge that the defect held. A relaxation stops, often at its first step in the second functional, once it is predicted to gain under 4 meV more in the first or 8 meV in the second, and that gain is counted. One that runs out of steps may have up to 50 meV left. The size correction (after Kumagai and Oba) uses a static permittivity of 10.4 to 12.9 by axis. Of three sites it is on the one that is lowest at a charge of −1, by 0.03 and 0.11 eV in PBEsol. Its other charges were started only there, and on another site its levels may differ.", "VASP then ran HSE06 on two of the defect's structures and on the perfect cell, with the atoms held. Those are the states that were stable in r²SCAN or might become so, and the hybrid hasn't tested any other charge. The valence-band top is the perfect cell's highest level, moved by r²SCAN's step from its k-point to the true top, and the gap of 1.0 eV is HSE06's by our DFT code.", "As the Fermi level rises through the gap, the defect's charge goes from 0 to −1. (0/−1) is shallow: no deeper state of its hole was found, and a hydrogen-like model with a calculated band mass of 0.31 free-electron masses binds it by roughly 0.032 eV. No positive state was found to be stable in the gap.", "Counting from the valence-band top, the study from r²SCAN's energies, in the same gap, has (0/−1) shallow, about 0.032 eV from the valence-band top by a hydrogen-like model.", "At a charge of −1, it has 4 Si at 2.08 Å, where Si had 4 Si at 2.34 to 2.38 Å.", "The remaining notes are on the crystal's structure and ground state.", "Another structure of this formula, a measured one (COD 4104917) in space group Fd-3m, lies 110 meV per atom below the crystal.", "At its size, the gap in r²SCAN is typically 20 to 40% too narrow, by our tests, and can be under half the real one."]}, "run_times": {"this_property": ["Our DFT code, r²SCAN single point (12 atoms, 40 k-points): 6 s on 4 vCPUs (AMD EPYC).", "Our DFT code, HSE06 single point with band energies (12 atoms, 96 k-points, bands at 2 k-points): 2.2 min on 16 vCPUs (AMD EPYC).", "Our DFT code, r²SCAN single point with band energies (12 atoms, 96 k-points, bands at 4 k-points): 9 s on 4 vCPUs (AMD EPYC).", "Our DFT code, r²SCAN DFPT Γ-point phonons, permittivity and Born charges with their ground state (12 atoms, 180 k-points, 640-point k-mesh for the density and further k-points of its own for the field's response): 2.1 min on 16 vCPUs (AMD EPYC).", "pydefect, finite-size charge corrections, 9 runs: 2 to 3 s each on 4 vCPUs (Intel Xeon), summing to 19 s.", "Its runs, timed or not, include those on the perfect crystal, and the semilocal search for the defect's structures."]}}